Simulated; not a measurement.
{"property": "capture of carriers at a defect's level", "host": "Hf₀.₅Zr₀.₅O₂ in hafnia's polar orthorhombic form, with Hf and Zr in alternate (001) planes", "formula": "HfZrO4", "space_group": "Pc", "defect": "a vacancy of Hf", "symbol": "v_Hf", "level": "(-1/-2)", "series": ["Capture at the levels of v_Hf in Hf₀.₅Zr₀.₅O₂ in hafnia's polar orthorhombic form, with Hf and Zr in alternate (001) planes", "Capture at the (-1/-2) level of v_Hf in Hf₀.₅Zr₀.₅O₂ in hafnia's polar orthorhombic form, with Hf and Zr in alternate (001) planes, alone and with a neighbouring defect", "Capture at the (-1/-2) level of defects on a site of Hf in Hf₀.₅Zr₀.₅O₂ in hafnia's polar orthorhombic form, with Hf and Zr in alternate (001) planes", "Capture at the (-1/-2) level of a vacancy on a cation's site, in several hosts"], "method": "Every value is calculated by DFT, and not measured, in our plane-wave PAW DFT code. Each is under its method's name: the screened hybrid HSE06; DD-r²SCAN, which is r²SCAN with a share of 1/ε∞ = 0.205 of unscreened exact exchange; the middle-range hybrid HISS; or plain r²SCAN, whose gap is too narrow. The cell has 144 sites, on r²SCAN's lattice, with one mean-value k-point and smooth cutoffs centred on 510 eV (HSE06 and HISS) and 540 eV (DD-r²SCAN and r²SCAN). Each charge's start came from a search of many sites, shapes and spins in r²SCAN and HSE06, on an earlier build. HSE06 relaxed those starts. To find two states that a downhill path joins, one charge's structure is then given the other charge and relaxed. Each method relaxed both states at those spins, and followed each along the line through the minima, with closed shells kept unpolarised. Lower electronic states were searched for at both minima's structures, and not at the other points. The points take a looser SCF tolerance than the default, which moved a test's energy by under 0.2 meV. Where the carrier leaves its orbital on the defect, the difference of the two curves is extended as a straight line. Levels have Kumagai and Oba's correction (Phys. Rev. B 89, 195205), and count from that method's own band edges. The ions beyond the cell are added, as a second vibration that a point charge displaces, to the relaxation energies, Huang–Rhys factors, light, barriers and cross-sections. Cross-sections follow Alkauskas, Yan and Van de Walle (Phys. Rev. B 90, 075202), on each method's anharmonic curves. All take HSE06's electron–phonon coupling with the bands within 26 meV of the edge, uncorrected for the cell's charge, and a point charge's Sommerfeld factor at HSE06's harmonic mean mass. That analysis is by our own code. There is no spin–orbit coupling, dispersion term, vibrational entropy or narrowing of the gap by vibrations.", "lab_check": {"result": "This kind missed most of the marks that were set before it was compared with measurements. Only its levels passed. The figures are HSE06's, mostly for Si, Ge and GaN, and no gate oxide or silicon nitride was checked.", "levels": "Passed in HSE06 and DD-r²SCAN, and missed in the other two. 55 of 57 were found, and missed by 0.13 eV on average (10% of the gap), and by up to 0.67. DD-r²SCAN's missed by 0.13, HISS's by 0.18 and r²SCAN's by 0.28. Differences within a host missed by 0.14 eV, which is 90% of their mean size, though those over 0.2 eV had the right sign in 93% of pairs. The only three in oxides (Ga₂O₃ and ZnO) were all about 0.4 eV too shallow (34 to 71% of their depth). HSE06's gaps of GaN and AlN are 8% too narrow, and the other hybrids' 5 to 16% too wide. Oxides' gaps may be further off.", "relaxation_energies": "Missed. 20 were too large by 0.17 eV on average (53% of the measured mean), as an offset and not a factor, and the other hybrids' were larger still. In GaN about 0.07 eV of that comes from how the measured ones are defined. Changes within a host were good to 28%, and those over 0.1 eV had the right sign in 96% of pairs. Ten phonon energies were 37% too low, largely as they leave out the ions beyond the cell.", "light": "Missed. All 16 energies were too low, by 0.45 eV on average (17%; DD-r²SCAN's missed by 12% and HISS's by 11%) and by up to 1.3 in ZnO, though changes over 0.2 eV within a host all had the right sign. Ten widths in GaN were within 11% on average, but their order was unreliable.", "cross_sections": "Missed badly. 30 of 44 got a value. The 16 that release under three times their relaxation energy were off by a median factor of 10, and by up to 10⁵. The other 14 were off by a median factor of about 6,000, and by up to 10¹⁰ or more, nearly all too low, as were all 7 at attractive centres.", "barriers": "Missed. The cross-sections' own had a value for only 11, which missed by 0.02 eV on average, or as much as their size. Of the 16 classical barriers on the curves, 8 were under 0.1 eV, and the rest were 0.12 to 2.3 eV. So a high barrier or a small cross-section here doesn't show that the real capture is slow."}, "known_error": "A random sample, of 69 levels of 25 defects, was repeated in HSE06 in a cell about twice as large, at one k-point. In gaps over 2 eV the levels moved by 0.3% of the gap on average, the relaxation energies by 1.5% of their mean and the barriers by 5% of theirs. In narrower gaps those were 1.3%, 7% and 27%, the last mostly in a few cases. Cross-sections typically moved under twofold, but at worst by over 10⁵ (in Ge). By the later, fuller set of those repeats, about one in nine distances between the minima, and one in seven Huang–Rhys factors, moved by 10% or more. Searching 26 crossings in all coordinates changed their barriers by about 20% of their mean, and lowered 5 by over 0.1 eV. In a small cell, VASP's HSE06 repeated 172 sums of the two relaxation energies to 0.3% of their mean in the wider gaps, and to 0.5% in the narrower. In one more it ended in another electronic state, and was 55% higher. A barrier that rests on an extended curve is rough. Searching 61 defects again, with three times the random moves, found a lower state at 7 of their 183 stable charges (4%).", "definitions": "Q is the mass-weighted distance along the straight line from the higher charge's minimum (x = 0) to the lower's (x = 1). A charge's relaxation energy is its energy at the other's structure above its own minimum. Its phonon energy is from the cell's curvature along Q about that minimum, and its Huang–Rhys factor counts the phonons in its relaxation. A barrier on the curves is the least classical energy at which the two states meet, with the carrier at its band's edge. Tunnelling or a crossing off the line can make a real activation energy far lower, and a repulsive centre's field adds to it. Marcus's is (released − λ)²/4λ, for the mean relaxation energy λ, where the two are within twofold. A capture is inverted if it releases more than the final charge's relaxation energy. Light's energies are vertical ones, between the level and that band's edge. They're given where they lie in the gap and both charges keep the carrier on the defect, and don't show that it glows. A width is at half height, for a Gaussian. It takes one vibration along the line for all those in the cell, and so is narrower than they would give wherever soft and stiff ones both take part. A cross-section is for direct capture by many phonons alone, into one final structure, and is the coefficient over √(3kT/m), with the density-of-states mass. It leaves out capture through excited or hydrogen-like states, other vibrations, Auger capture and light, so a real one can be far larger. The carrier is taken to be in its band, though many oxides trap holes by themselves. A host's atom between the sites, with an empty site beside it, has sometimes just swung aside by about 1 Å, with its bonds whole. A small v is a vacancy.", "notes_with_values_in_HSE06_unless_they_name_another_method": ["In this host HSE06 traps a hole with no defect, about 0.35 eV from its band's edge. So a defect binds one only by as much as its level is deeper than that."], "band_gap_eV": {"HSE06": 5.62, "DD-r²SCAN": 6.33, "HISS": 6.49, "r²SCAN": 4.47}, "level_above_valence_band_eV": {"HSE06": 1.9, "DD-r²SCAN": 2.25, "HISS": 2.43, "r²SCAN": 1.11}, "distance_between_the_minima_u½Å": {"HSE06": 2.75, "DD-r²SCAN": 2.77, "HISS": 2.72, "r²SCAN": 2.67}, "longest_move_of_an_atom_Å": {"HSE06": 0.25, "DD-r²SCAN": 0.26, "HISS": 0.25, "r²SCAN": 0.25}, "part_of_each_relaxation_energy_from_ions_beyond_the_cell_eV": 0.29, "states": [{"charge": -1, "net_spin_μB": 1, "structure_in_HSE06": "One O lies between the sites, with 1 O at 1.31 Å and 1 Zr at 2.42 Å. A 3-fold site of O is empty, 1.10 Å from the O. A 7-fold site of Hf is empty, 1.59 Å from the O. The two empty sites are 2.04 Å apart.", "relaxation_energy_eV": {"HSE06": 1.49, "DD-r²SCAN": 1.55, "HISS": 1.66, "r²SCAN": 1.0}, "phonon_energy_meV": {"HSE06": 37, "DD-r²SCAN": 38, "HISS": 40, "r²SCAN": 35}, "Huang_Rhys_factor": {"HSE06": 36.0, "DD-r²SCAN": 37.0, "HISS": 38.0, "r²SCAN": 24.0}}, {"charge": -2, "net_spin_μB": 0, "structure_in_HSE06": "A 7-fold site of Hf is empty. Of the host's other atoms, these have drawn together: O–O from 2.72 to 1.45 Å. Of the host's other atoms, these have drawn apart: O–Hf from 2.14 to 3.22 Å.", "relaxation_energy_eV": {"HSE06": 1.59, "DD-r²SCAN": 1.62, "HISS": 1.69, "r²SCAN": 1.44}, "phonon_energy_meV": {"HSE06": 40, "DD-r²SCAN": 40, "HISS": 42, "r²SCAN": 38}, "Huang_Rhys_factor": {"HSE06": 36.0, "DD-r²SCAN": 36.0, "HISS": 37.0, "r²SCAN": 33.0}}], "electron_capture": {"reaction": "v_Hf(-1) + e⁻ → v_Hf(-2)", "centre": "repulsive", "energy_released_eV": {"HSE06": 3.72, "DD-r²SCAN": 4.09, "HISS": 4.06, "r²SCAN": 3.35}, "Marcus's_barrier_eV": {"HSE06": 0.77, "DD-r²SCAN": 0.99, "HISS": 0.85, "r²SCAN": 0.94}, "emitted_light_eV": {"HSE06": 2.13, "DD-r²SCAN": 2.47, "HISS": 2.37, "r²SCAN": 1.92}, "its_width_at_0_K_eV": {"HSE06": 0.62, "DD-r²SCAN": 0.63, "HISS": 0.65, "r²SCAN": 0.59}, "absorbed_light_that_frees_the_carrier_eV": {"HSE06": 5.21, "DD-r²SCAN": 5.63, "HISS": 5.72, "r²SCAN": 4.35}, "direct_multiphonon_cross_section_at_300_K_cm²": {"HSE06": 1.4e-24, "DD-r²SCAN": "under 1e-24", "HISS": "under 1e-24", "r²SCAN": 1.4e-23}, "in_HSE06": {"coupling_eV_per_u½Å": 0.025, "coupling_taken_at": "v_Hf(-2)", "Sommerfeld_factor_at_300_K": 0.015, "coefficient_at_300_K_cm³_per_s": 1.2e-17, "cross_section_cm²": {"150 K": "under 1e-24", "450 K": 5.5e-23}}}, "hole_capture": {"reaction": "v_Hf(-2) + h⁺ → v_Hf(-1)", "centre": "attractive", "energy_released_eV": {"HSE06": 1.9, "DD-r²SCAN": 2.25, "HISS": 2.43, "r²SCAN": 1.11}, "barrier_rests_on_an_extended_curve_in": "HSE06, DD-r²SCAN, HISS and r²SCAN", "barrier_on_the_curves_eV": {"HSE06": 0.04, "r²SCAN": 0.01}, "Marcus's_barrier_eV": {"HSE06": 0.02, "DD-r²SCAN": 0.07, "HISS": 0.09, "r²SCAN": 0.0}, "emitted_light_eV": {"HSE06": 0.41, "DD-r²SCAN": 0.7, "HISS": 0.77, "r²SCAN": 0.12}, "absorbed_light_that_frees_the_carrier_eV": {"HSE06": 3.49, "DD-r²SCAN": 3.87, "HISS": 4.13, "r²SCAN": 2.55}, "doubts_on_the_cross_section": "In HSE06 the curves cross close to the minimum at which the coupling was taken, where a coupling that is linear in the move vanishes, so the cross-section may be off tenfold or more, mostly by being too small. A value over 1.7e-14 cm² passes what s-wave scattering allows at 300 K, so it only shows that the capture is very fast.", "direct_multiphonon_cross_section_at_300_K_cm²": {"HSE06": 2.5e-14, "DD-r²SCAN": 9.8e-15, "HISS": 8.8e-15}, "its_range_among_the_hybrids_in_decades": 0.5, "in_HSE06": {"coupling_eV_per_u½Å": 0.1, "coupling_taken_at": "v_Hf(-2)", "Sommerfeld_factor_at_300_K": 18.0, "coefficient_at_300_K_cm³_per_s": 1.8e-07, "cross_section_cm²": {"150 K": 3.5e-14, "450 K": 2.2e-14}, "its_activation_energy_near_300_K_eV": -0.01}}, "agreement_between_methods": {"the_level_lies": {"in the gap's lower half": "HSE06, DD-r²SCAN, HISS and r²SCAN"}, "the_lower_barrier_on_the_curves_is": {"the hole's": "HSE06, DD-r²SCAN, HISS and r²SCAN"}, "the_electron's_capture_is": {"inverted": "HSE06, DD-r²SCAN, HISS and r²SCAN"}, "the_hole's_capture_is": {"inverted": "HSE06, DD-r²SCAN, HISS and r²SCAN"}, "range_of_λ_among_the_hybrids_as_percent_of_its_mean": 9}, "atoms_in_HSE06": {"orbital_that_takes_the_carrier": "By Löwdin's projections at x = 0.5 and one k-point, which can make like atoms differ, it has 57% on O1 (mostly p) and 27% on O2 (mostly p), and 1% on the half of the atoms that is furthest from the defect.", "bonds_and_near_distances_that_change_most_Å_from_-1_to_-2": ["Zr1–O1 2.420 → 2.117", "O2–Zr1 3.053 → 2.751", "O6–O2 3.301 → 3.550", "O2–O9 3.105 → 3.335", "O1–O9 2.985 → 3.202", "Zr2–O2 2.422 → 2.259", "O2–O1 1.307 → 1.448", "O2–Hf2 2.264 → 2.128", "Zr1–O12 2.099 → 2.195"], "shortest_distances_between_a_vacancy's_neighbours_Å": ["O–O 1.31 → 1.45 (2.72 in the perfect crystal)", "O–O 2.71 → 2.71 (2.53 in the perfect crystal)", "O–O 2.72 → 2.73 (2.53 in the perfect crystal)", "O–O 2.70 → 2.81 (2.54 in the perfect crystal)", "O–O 2.77 → 2.77 (2.53 in the perfect crystal)", "O–O 2.87 → 2.88 (2.66 in the perfect crystal)"], "columns": "atom | place at x = 0, in Å from the defect's middle | move to x = 1, in Å | moments at x = 0 and 1, in μB | Bader charges likewise", "nearest_atoms": ["O1 | 0.41 0.40 -0.21 | -0.13 0.04 -0.18 | 0.58 0.00 | -0.29 -0.65", "O2 | 1.68 0.07 -0.25 | 0.03 0.14 -0.21 | 0.33 0.00 | -0.52 -0.80", "O3 | -1.32 2.71 -0.79 | -0.02 0.06 0.01 | 0.00 0.00 | -1.41 -1.41", "O4 | -1.29 -2.08 1.77 | 0.00 0.00 0.00 | 0.00 0.00 | -1.30 -1.30", "Zr1 | -0.01 1.68 -2.22 | 0.05 -0.05 0.09 | 0.01 0.00 | 2.71 2.71", "Hf1 | -2.55 1.71 0.58 | 0.03 0.00 -0.01 | 0.00 0.00 | 2.74 2.74", "O5 | 1.47 -2.53 -0.94 | -0.01 -0.02 0.01 | 0.01 0.00 | -1.34 -1.34", "O6 | 1.55 -2.49 1.83 | 0.01 0.00 0.01 | 0.00 0.00 | -1.32 -1.32", "O7 | -1.48 -2.17 -0.94 | -0.02 -0.03 -0.01 | 0.00 0.00 | -1.32 -1.31", "O8 | 1.30 2.65 -0.82 | -0.01 0.12 0.00 | 0.02 0.00 | -1.39 -1.38", "O9 | 0.77 -0.05 2.72 | -0.01 -0.01 0.01 | 0.00 0.00 | -1.27 -1.27", "O10 | -3.17 -0.01 -0.26 | 0.00 0.00 0.01 | 0.00 0.00 | -1.39 -1.39", "O11 | 0.81 -0.04 -2.87 | 0.03 0.02 -0.11 | 0.00 0.00 | -1.35 -1.35", "Hf2 | 2.94 1.78 0.53 | -0.07 -0.05 -0.05 | 0.02 0.00 | 2.75 2.77", "Zr2 | 2.52 -1.15 -2.16 | -0.04 0.04 0.05 | 0.00 0.00 | 2.73 2.74", "O12 | -1.12 3.05 -3.35 | 0.00 -0.01 0.02 | 0.00 0.00 | -1.39 -1.40"]}, "curves_in_HSE06": {"columns": "x | Q in u½Å | the cell's energy in eV above its own minimum, of v_Hf(-1) | of v_Hf(-2). Brackets mark a point that the curve leaves out, as one charge's electrons are changing their state there or before it, and a dash one that wasn't obtained.", "points": ["-1.43 | -3.93 | 2.594 | 6.713", "-1.05 | -2.88 | 1.399 | 4.952", "-0.69 | -1.89 | 0.600 | 3.471", "-0.33 | -0.91 | 0.141 | 2.238", "0.00 | 0.00 | 0.000 | 1.299", "0.25 | 0.69 | 0.079 | 0.749", "0.50 | 1.37 | 0.315 | 0.342", "0.75 | 2.06 | 0.703 | 0.088", "1.00 | 2.75 | 1.208 | 0.000", "1.32 | 3.62 | (1.629) | 0.153", "1.62 | 4.46 | – | 0.618", "1.92 | 5.28 | – | 1.420", "2.22 | 6.11 | – | 2.620"]}, "host_crystal": {"primitive_cell_Å": ["0.0000 5.0511 0.0000", "-0.0077 0.0000 5.0781", "5.2654 0.0000 -0.0080"], "supercell_matrix": [[-2, 1, -1], [1, -2, -1], [-1, -2, 1]], "nearest_image_Å": 12.5, "means_over_directions_in_r²SCAN": {"optical_permittivity": 4.88, "static_permittivity": 23.6, "mean_longitudinal_optical_phonon_meV": 83}, "masses_of_one_band_and_valley_in_HSE06": {"electron": {"density_of_states": 1.8, "harmonic_mean": 1.8}, "hole": {"density_of_states": 2.5, "harmonic_mean": 1.7}}}, "run_times": ["HSE06 relaxation and search for lower electronic states in our DFT code (143 atoms): 752 s on 32 vCPUs (AMD EPYC 9755).", "HSE06 relaxation and search for lower electronic states in our DFT code, 2 runs (143 atoms): 27 to 29 s each on one H100.", "HSE06 in our DFT code: both charges' relaxations, the points of both curves, and the searches for lower electronic states (143 atoms): 237 s on one H100.", "HSE06 relaxation of the perfect supercell, and band edges in the primitive cell, in our DFT code (144 atoms): 24 s on one H200.", "HSE06 electron–phonon couplings with the band edges in our DFT code (143 atoms): 153 s on one H100.", "DD-r²SCAN in our DFT code: both charges' relaxations, the points of both curves, and the searches for lower electronic states (143 atoms): 261 s on one H100.", "DD-r²SCAN relaxation of the perfect supercell, and band edges in the primitive cell, in our DFT code (144 atoms): 24 s on one H200.", "HISS in our DFT code: both charges' relaxations, the points of both curves, and the searches for lower electronic states (143 atoms): 278 s on one H100.", "HISS relaxation of the perfect supercell, and band edges in the primitive cell, in our DFT code (144 atoms): 34 s on one H200.", "r²SCAN in our DFT code: both charges' relaxations, the points of both curves, and the searches for lower electronic states (143 atoms): 973 s on 32 vCPUs (AMD EPYC 9755).", "r²SCAN relaxation of the perfect supercell, and band edges in the primitive cell, in our DFT code (144 atoms): 17 s on 32 vCPUs (AMD EPYC)."]}